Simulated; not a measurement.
{"formula": "SrSn2O3", "space_group": "Pcca", "property": "phonon spectrum", "method": {"name": "harmonic phonons by finite displacements in r²SCAN+rVV10", "program": "Our DFT code for the forces and phonopy 4.13 for the interpolation, with our own scripts for the force constants and sums", "known_error": "In our tests of r²SCAN, 11 of 136 crystals with a measured structure had an imaginary mode, and in 7 crystals whose lowest mode was at 20i to 73i cm⁻¹, VASP's lay within 9 cm⁻¹ of it."}, "notes": ["The force constants are from frozen waves at 8 distinct wavevectors, on a superlattice that is at least 11 Å across.", "The LO–TO splitting is from Born charges and ε∞ found by perturbation theory in our DFT code with r²SCAN.", "The optical frequencies at Γ are without the shift of the longitudinal modes.", "The zone's boundary is listed only where a wave doubles the cell.", "The dispersion's lines are in the reciprocal axes of the conventional cell, and run from Γ up to the wave that doubles the primitive cell. A point with * is interpolated, which is least sure for the lowest branches, and can make a real mode imaginary. At ζ = 0 the longitudinal modes have their shift for that direction.", "A negative frequency is an imaginary one.", "Wavevectors q are in the reciprocal axes of the conventional cell.", "The values leave out spin–orbit coupling.", "The remaining notes are on the crystal's structure and ground state.", "The gap in r²SCAN+rVV10 is typically 20 to 30% too narrow, by our tests."], "caution": "Some of these results are doubtful; see the notes after them.", "values": {"has_imaginary_modes": true, "most_imaginary_frequency_cm-1": -11, "most_imaginary_at": "q = (0, 1/2, 0)", "highest_frequency_cm-1": 567, "optical_frequencies_at_gamma_cm-1": [11, 38, 58, 61, 71, 76, 86, 93, 94, 96, 103, 104, 106, 108, 109, 111, 122, 122, 127, 132, 144, 144, 146, 146, 146, 152, 158, 160, 172, 175, 182, 215, 226, 266, 268, 269, 288, 290, 292, 310, 311, 312, 314, 324, 329, 349, 349, 351, 362, 366, 380, 383, 392, 410, 412, 422, 436, 450, 468, 477, 482, 496, 496, 516, 520, 527, 533, 544, 560], "highest_longitudinal_frequency_at_gamma_cm-1": 567, "frequencies_at_zone_boundary_cm-1": {"q = (0, 1/2, 0)": [-11, -9, 22, 31, 40, 57, 64, 72, 74, 83, 87, 94, 96, 105, 106, 107, 107, 109, 113, 117, 122, 127, 133, 144, 144, 145, 145, 146, 152, 157, 162, 172, 174, 183, 215, 233, 266, 268, 270, 288, 291, 292, 310, 310, 316, 316, 324, 327, 348, 353, 353, 364, 364, 382, 385, 386, 410, 412, 422, 439, 452, 468, 480, 482, 516, 520, 523, 529, 529, 530, 560, 567], "q = (0, 0, 1/2)": [11, 11, 39, 39, 52, 52, 67, 67, 67, 67, 90, 90, 93, 93, 102, 102, 111, 111, 129, 129, 133, 133, 136, 136, 140, 140, 147, 147, 148, 148, 168, 168, 182, 182, 215, 215, 274, 274, 279, 279, 294, 294, 296, 296, 324, 324, 349, 349, 350, 350, 359, 359, 372, 372, 399, 399, 413, 413, 443, 443, 448, 448, 481, 481, 516, 516, 523, 523, 534, 534, 549, 549], "q = (0, 1/2, 1/2)": [20, 20, 45, 45, 50, 50, 65, 65, 68, 68, 88, 88, 96, 96, 99, 99, 112, 112, 127, 127, 132, 132, 136, 136, 141, 141, 146, 146, 149, 149, 167, 167, 183, 183, 216, 216, 274, 274, 279, 279, 294, 294, 296, 296, 329, 329, 344, 344, 350, 350, 356, 356, 378, 378, 388, 388, 414, 414, 434, 434, 451, 451, 491, 491, 521, 521, 523, 523, 533, 533, 545, 545], "q = (1/2, 1/2, 1/2)": [46, 46, 46, 46, 69, 69, 69, 69, 83, 83, 83, 83, 99, 99, 99, 99, 110, 110, 110, 110, 130, 130, 130, 130, 133, 133, 133, 133, 168, 168, 168, 168, 198, 198, 198, 198, 279, 279, 279, 279, 295, 295, 295, 295, 322, 322, 322, 322, 375, 375, 375, 375, 387, 387, 387, 387, 436, 436, 436, 436, 467, 467, 467, 467, 507, 507, 507, 507, 540, 540, 540, 540], "q = (1/2, 0, 1/2)": [47, 47, 47, 47, 71, 71, 71, 71, 82, 82, 82, 82, 100, 100, 100, 100, 111, 111, 111, 111, 129, 129, 129, 129, 133, 133, 133, 133, 168, 168, 168, 168, 199, 199, 199, 199, 278, 278, 278, 278, 295, 295, 295, 295, 323, 323, 323, 323, 376, 376, 376, 376, 387, 387, 387, 387, 436, 436, 436, 436, 465, 465, 465, 465, 509, 509, 509, 509, 540, 540, 540, 540], "q = (1/2, 1/2, 0)": [55, 55, 58, 58, 69, 69, 71, 71, 72, 72, 85, 85, 86, 86, 90, 90, 108, 108, 115, 115, 129, 129, 134, 134, 141, 141, 142, 142, 156, 156, 171, 171, 195, 195, 201, 201, 275, 275, 277, 277, 299, 299, 303, 303, 315, 315, 318, 318, 360, 360, 382, 382, 391, 391, 403, 403, 432, 432, 443, 443, 456, 456, 470, 470, 493, 493, 523, 523, 532, 532, 544, 544], "q = (1/2, 0, 0)": [56, 56, 56, 56, 71, 71, 72, 72, 73, 73, 84, 84, 85, 85, 93, 93, 107, 107, 115, 115, 129, 129, 131, 131, 142, 142, 143, 143, 156, 156, 170, 170, 195, 195, 202, 202, 274, 274, 277, 277, 299, 299, 302, 302, 314, 314, 320, 320, 364, 364, 384, 384, 392, 392, 396, 396, 432, 432, 443, 443, 454, 454, 469, 469, 497, 497, 522, 522, 538, 538, 542, 542]}, "dispersion_cm-1": {"(ζ, 0, 0)": {"ζ = 0": [0, 0, 0, 13, 38, 58, 61, 71, 76, 86, 93, 95, 96, 103, 104, 106, 108, 109, 111, 122, 124, 127, 132, 144, 144, 146, 146, 146, 152, 158, 160, 172, 175, 182, 215, 226, 266, 269, 269, 288, 290, 292, 310, 311, 314, 324, 329, 338, 349, 349, 362, 366, 372, 380, 383, 392, 410, 412, 422, 450, 468, 477, 482, 493, 496, 516, 520, 527, 533, 536, 544, 560], "ζ = 1/12*": [-5, 12, 16, 23, 40, 58, 66, 71, 76, 85, 92, 93, 96, 97, 106, 108, 109, 111, 112, 120, 124, 127, 129, 142, 143, 143, 147, 148, 154, 157, 163, 173, 175, 183, 214, 224, 267, 269, 270, 288, 291, 292, 309, 311, 313, 323, 330, 335, 349, 352, 363, 370, 372, 373, 390, 392, 412, 412, 423, 450, 467, 473, 481, 493, 497, 516, 519, 528, 533, 535, 545, 559], "ζ = 1/4*": [20, 34, 35, 52, 63, 68, 71, 74, 76, 78, 82, 89, 90, 94, 101, 105, 106, 111, 114, 120, 121, 122, 134, 136, 137, 137, 145, 147, 159, 160, 165, 172, 187, 187, 208, 215, 268, 272, 274, 285, 295, 297, 305, 309, 311, 316, 325, 330, 362, 363, 365, 371, 374, 388, 395, 401, 417, 424, 435, 446, 455, 455, 473, 489, 496, 512, 518, 529, 534, 534, 546, 550], "ζ = 1/2": [56, 56, 56, 56, 71, 71, 72, 72, 73, 73, 84, 84, 85, 85, 93, 93, 107, 107, 115, 115, 129, 129, 131, 131, 142, 142, 143, 143, 156, 156, 170, 170, 195, 195, 202, 202, 274, 274, 277, 277, 299, 299, 302, 302, 314, 314, 320, 320, 364, 364, 384, 384, 392, 392, 396, 396, 432, 432, 443, 443, 454, 454, 469, 469, 497, 497, 522, 522, 538, 538, 542, 542]}, "(0, ζ, 0)": {"ζ = 0": [0, 0, 0, 11, 38, 58, 61, 71, 76, 86, 93, 95, 96, 103, 104, 106, 108, 109, 111, 122, 122, 127, 132, 144, 144, 146, 146, 146, 152, 158, 162, 172, 175, 182, 215, 232, 266, 268, 269, 288, 292, 292, 310, 311, 312, 314, 324, 329, 349, 351, 352, 362, 366, 380, 383, 392, 411, 412, 422, 436, 450, 468, 482, 496, 496, 516, 520, 527, 533, 544, 560, 567], "ζ = 1/4*": [-8, -5, 15, 22, 39, 58, 63, 72, 75, 84, 90, 94, 96, 104, 105, 107, 107, 110, 112, 120, 122, 127, 133, 144, 144, 146, 146, 146, 152, 158, 162, 172, 174, 182, 215, 232, 266, 268, 270, 288, 291, 292, 310, 310, 314, 315, 324, 328, 349, 352, 352, 363, 365, 382, 382, 390, 411, 412, 422, 437, 451, 468, 482, 484, 511, 516, 520, 528, 532, 539, 560, 567], "ζ = 1/2": [-11, -9, 22, 31, 40, 57, 64, 72, 74, 83, 87, 94, 96, 105, 106, 107, 107, 109, 113, 117, 122, 127, 133, 144, 144, 145, 145, 146, 152, 157, 162, 172, 174, 183, 215, 233, 266, 268, 270, 288, 291, 292, 310, 310, 316, 316, 324, 327, 348, 353, 353, 364, 364, 382, 385, 386, 410, 412, 422, 439, 452, 468, 480, 482, 516, 520, 523, 529, 529, 530, 560, 567]}, "(0, 0, ζ)": {"ζ = 0": [0, 0, 0, 11, 38, 58, 61, 71, 76, 86, 93, 96, 99, 103, 104, 106, 108, 109, 111, 122, 122, 127, 132, 144, 144, 146, 146, 146, 152, 158, 160, 172, 175, 182, 215, 226, 266, 268, 271, 288, 290, 292, 310, 311, 312, 314, 329, 349, 349, 351, 362, 366, 370, 380, 392, 410, 412, 414, 422, 436, 450, 477, 482, 496, 496, 515, 516, 520, 527, 544, 547, 560], "ζ = 1/6*": [-4, 12, 15, 18, 42, 59, 59, 72, 75, 82, 91, 95, 98, 100, 101, 106, 108, 110, 118, 123, 125, 129, 133, 142, 143, 145, 146, 148, 152, 156, 160, 174, 175, 182, 215, 223, 268, 270, 272, 288, 289, 291, 306, 309, 314, 317, 334, 348, 350, 351, 363, 365, 367, 379, 393, 407, 410, 420, 421, 438, 451, 472, 476, 493, 507, 515, 517, 519, 526, 545, 546, 558], "ζ = 1/4*": [-3, 13, 21, 27, 46, 58, 60, 72, 73, 77, 90, 94, 95, 100, 102, 103, 109, 111, 123, 123, 128, 131, 134, 139, 142, 145, 146, 148, 151, 152, 162, 173, 178, 182, 214, 221, 269, 271, 273, 286, 290, 291, 303, 304, 319, 319, 338, 348, 350, 351, 363, 364, 365, 378, 394, 405, 411, 418, 426, 440, 451, 464, 476, 491, 514, 515, 518, 519, 526, 545, 546, 556], "ζ = 1/2": [11, 11, 39, 39, 52, 52, 67, 67, 67, 67, 90, 90, 93, 93, 102, 102, 111, 111, 129, 129, 133, 133, 136, 136, 140, 140, 147, 147, 148, 148, 168, 168, 182, 182, 215, 215, 274, 274, 279, 279, 294, 294, 296, 296, 324, 324, 349, 349, 350, 350, 359, 359, 372, 372, 399, 399, 413, 413, 443, 443, 448, 448, 481, 481, 516, 516, 523, 523, 534, 534, 549, 549]}}, "density_of_states": {"bin_width_cm-1": 40, "percent_of_modes": [3, 9, 15, 14, 7, 3, 4, 9, 5, 9, 4, 6, 5, 7, 0], "percent_imaginary": "<0.1"}, "mean_frequency_cm-1": null, "zero_point_energy_meV_per_atom": null, "vibrational_entropy_J_per_K_mol_atoms": null, "isochoric_heat_capacity_J_per_K_mol_atoms": null}, "structure": {"cell": {"a": 5.686, "b": 9.64, "c": 9.831}, "sites": [["Sr", "4d", 0.25, 0, 0.1241], ["Sn", "8f", 0.1326, 0.2878, 0.4097], ["O", "4c", 0, 0.164, 0.25], ["O", "8f", 0.0722, 0.1637, 0.9511]], "relaxed_in": "r²SCAN+rVV10", "starting_structure": "a calculated one from the Open Quantum Materials Database"}, "ground_state": {"method": "r²SCAN+rVV10", "program": "our DFT code", "energy_above_hull_meV_per_atom": 139, "magnetic_order": "none"}, "notes_on_the_results": {"notes": ["There are imaginary modes at 1 of the 8 wavevectors that were calculated. The lowest calculated mode is 11i cm⁻¹ at q = (0, 1/2, 0). It has 65% of its kinetic energy on Sn, 23% on Sr and 13% on O, and moves the atoms mostly along c. So the crystal would probably distort at 0 K, unless zero-point motion prevents it. Heat can make such a structure stable, which harmonic phonons can't show.", "The sums over the modes don't count as values, since they need every mode to be real. With every imaginary mode taken as a real one of the same size, the sums over the zone give a mean frequency of 257 cm⁻¹, a zero-point energy of 47.8 meV per atom, and at 298 K an entropy of 28.0 and a heat capacity of 21.3 J/(K·mol of atoms). The lowest gap in the spectrum runs from 233 to 266 cm⁻¹."]}, "run_times": {"this_property": ["Our DFT code, r²SCAN+rVV10 single point, 87 runs: from 15 s (24 atoms, 64 k-points) to 85 s (48 atoms, 32 k-points) on 16 vCPUs, summing to 73 min.", "Our DFT code, r²SCAN DFPT permittivity and Born charges with their ground state (24 atoms, 45 k-points, further k-points of its own for the field's response): 31 s on 16 vCPUs (AMD EPYC).", "phonopy, phonon spectrum and thermal properties from given force constants (24 atoms): 4 s on 4 vCPUs (AMD EPYC).", "phonopy, phonon density of states from given force constants (24 atoms): 2 s on 4 vCPUs (AMD EPYC).", "phonopy, phonon dispersion from given force constants (24 atoms): 2 s on 4 vCPUs (AMD EPYC).", "Together these used 20 vCPU-hours."]}}